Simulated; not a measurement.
{"formula": "SrMnNb2N4", "space_group": "Cmcm", "property": "orbital make-up of the electronic states", "method": {"name": "r²SCAN, with Löwdin's projections of the states", "program": "our DFT code", "known_error": "In our tests on 61 crystals, our DFT code and VASP agreed within 0.05 eV on a centre and 1 point on a share nine times in ten, but another choice of orbitals often changes a share by 10 to 60% of itself, and typically moves a centre by 0.1 eV, or by 0.3 for an early metal's d and 0.7 for a metal's p."}, "notes": ["Our DFT code projects the states on free atoms' orbitals, made orthogonal by Löwdin's method, and our own script averages over energy, so counts and shares are approximate.", "A shell's centre is the mean energy of the middle 80% of its filled states, over all its element's atoms, and its marks are the means around their 10% and 90% points. Its count includes its share of the bonds, so a formally empty shell has one too.", "What a shell has below the lowest energy that is counted, as in the 2s bands of N, O and F, is left out, so its count can be short.", "Energies are from the Fermi level, and states are counted down to −12 eV. A shell may have gaps between its marks, so its centre is a mean and needn't be a level. Weight in a distant band can pull a mark far out, and the centre too.", "Densities of states are of both spins, and are converged to about 5%, except beside narrow peaks and in dips. Those at the Fermi level are averaged over about 0.1 eV, so beside a steep edge they take in its tail.", "The rest of the states lies in shells that aren't named, such as most elements' outer s, or in no orbital, as between the atoms. Most metals' empty p shells aren't projected on, so their neighbours' counts and shares take in part of that weight.", "The empty d shell of Sr is projected on for the shares, and not for the counts.", "The d shell of Sr is wide enough to take in part of the neighbours' states, so its weight at the Fermi level can be too high.", "The remaining notes are on the crystal's structure and ground state.", "r²SCAN can give a metal moments that are too large, or that the real one lacks, and can choose the wrong order."], "caution": "The crystal's structure or ground state is in some doubt; see the notes after the results.", "values": {"filled_shells": {"Mn 3d": {"electrons_per_atom": 5.4, "centre_eV": -3.13, "lower_mark_eV": -6.0, "upper_mark_eV": -0.6}, "Nb 4d": {"electrons_per_atom": 3.3, "centre_eV": -4.24, "lower_mark_eV": -6.5, "upper_mark_eV": -0.7}, "N 2p": {"electrons_per_atom": 4.2, "centre_eV": -4.85, "lower_mark_eV": -6.5, "upper_mark_eV": -2.3}}, "states_at_the_fermi_level_per_eV_per_atom": 0.092, "mean_states_per_eV_per_atom_in_ranges_from_the_fermi_level": {"−1.5 to 0 eV": 0.36, "−0.3 to 0 eV": 0.22, "0 to 0.3 eV": 0.11, "0 to 1.5 eV": 0.4}, "shares_at_the_fermi_level_percent": {"Nb 4d": 59, "N 2p": 20, "Mn 3d": 16, "Sr 4d": 2, "the rest": 3}, "states_at_the_fermi_level_per_eV_per_atom_of_its_element": {"Sr 4d": 0.013, "Mn 3d": 0.12, "Nb 4d": 0.22, "N 2p": 0.037}}, "structure": {"cell": {"a": 3.204, "b": 10.977, "c": 10.956}, "sites": [["Sr", "4c", 0, 0.0993, 0.25], ["Mn", "4c", 0, 0.8305, 0.25], ["Nb", "8f", 0, 0.3698, 0.0458], ["N", "4a", 0, 0, 0], ["N", "4c", 0, 0.4262, 0.25], ["N", "8f", 0, 0.2698, 0.6077]], "relaxed_in": "r²SCAN", "starting_structure": "a calculated one from the Alexandria database"}, "ground_state": {"method": "r²SCAN", "program": "our DFT code", "energy_above_hull_meV_per_atom": 83, "magnetic_order": "antiferromagnetic"}, "notes_on_the_results": {"notes": ["Within 1.5 eV of the Fermi level the density of states, per eV and atom and averaged over about 0.1 eV, is highest (0.57) at +1.05 eV. Within 1.5 eV of the Fermi level it is lowest (0.075) at +0.05 eV.", "The remaining notes are on the crystal's structure and ground state.", "In its magnetic order, a distortion strains the crystal by up to 0.4% and shifts atoms by up to 0.08 Å, which is averaged out in the structure that is given.", "The ground state's bands, in r²SCAN, touch or overlap only slightly, and that functional can close a real gap."]}, "run_times": {"this_property": ["Our DFT code, r²SCAN single point with density of states, 2 runs (32 atoms, 168 k-points, 792-point k-mesh for the density of states, spin-polarised): 2.0 to 2.1 min each on 16 vCPUs (AMD EPYC).", "Of these, the runs added for the analysis of the shells (methods run: r²SCAN) used 32 vCPU-minutes.", "Of these, the runs added for the analysis of the Fermi level (methods run: r²SCAN) used 34 vCPU-minutes.", "A calculation may also rest on runs that weren't added for it."]}}